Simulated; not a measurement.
{"formula": "LuNbO4", "space_group": "P2/c", "property": "point defect", "of": {"defect": "interstitial O"}, "method": {"name": "r²SCAN supercell at one k-point, searched from several starting structures in PBEsol, corrected for its size, and set against HSE06's band edges", "program": "VASP 6.6.1, with our DFT code for the band edges and the permittivity, and pydefect 0.10.1 for the correction"}, "notes": ["Charges from +2 to −2 were calculated, in a supercell of 96 atoms whose images lie 10.7 Å apart. There, at one mean-value k-point, away from Γ, VASP relaxed 17 defect structures with PBEsol, and then, with r²SCAN, the best at each charge that the defect held. A relaxation stops, often at its first step in the second functional, once it is predicted to gain under 4 meV more in the first or 8 meV in the second, and that gain is counted. One that runs out of steps may have up to 50 meV left. The size correction (after Kumagai and Oba) uses a static permittivity of 15 to 23 by axis.", "The remaining notes are on the crystal's structure and ground state.", "In a wide-gap oxide of Ti, V, Nb, Ta, Mo or W, the gap in r²SCAN is typically 0 to 15% below the measured edge of absorption, by our tests."], "caution": "Some of these results are doubtful; see the notes after them.", "structure": {"cell": {"a": 5.051, "b": 5.358, "c": 5.246, "beta": 95.29}, "sites": [["Lu", "2e", 0, 0.2409, 0.25], ["Nb", "2f", 0.5, 0.7088, 0.25], ["O", "4g", 0.2503, 0.0744, 0.5891], ["O", "4g", 0.2605, 0.4403, 0.9799]], "relaxed_in": "r²SCAN", "starting_structure": "a calculated one from the Materials Project"}, "values": {"host_band_gap_eV": 4.97, "stable_charges": [2, 1, 0, -2], "transition_levels": [{"charges": "+2/+1", "above_valence_band_eV": 0.61, "below_conduction_band_eV": 4.36}, {"charges": "+1/0", "above_valence_band_eV": 0.92, "below_conduction_band_eV": 4.05}, {"charges": "0/-2", "above_valence_band_eV": 2.53, "below_conduction_band_eV": 2.44}], "formation_energy_with_fermi_level_at_valence_band_top_eV": {"+2": 1.12, "+1": 1.72, "0": 2.65, "-1": 5.36, "-2": 7.71}, "formation_energy_with_fermi_level_in_mid_gap_eV": 2.65, "growth_for_these_energies": {"favours_the_defect": "most", "chemical_potentials_from_elements_at_0_K_eV": {"O": -1.1}, "in_equilibrium_with": ["O₂ gas at 1000 K and 1 bar"]}, "opposite_growth": {"chemical_potentials_from_elements_at_0_K_eV": {"O": -4.29}, "in_equilibrium_with": ["solid Lu₂O₃ from the Materials Project", "solid NbO from the Materials Project"], "adds_to_formation_energy_eV": 3.19}, "unpaired_electrons": {"+2": 0, "+1": 1, "0": 0, "-2": 0}, "capture_of_a_carrier": {"charge_before": -1, "captures": "electron", "zero_phonon_line_eV": 2.62, "relaxation_energy_eV": 1.43, "mean_phonon_energy_meV": 71, "huang_rhys_factor": 20.1, "classical_barrier_to_nonradiative_capture_eV": 0.25, "emission_peak_if_radiative_eV": 1.19, "emission_width_at_300_K_eV": 0.8}}, "ground_state": {"method": "r²SCAN", "program": "our DFT code", "energy_above_hull_meV_per_atom": 0, "magnetic_order": "none"}, "notes_on_the_results": {"notes": ["Aligned by the mean electrostatic potential, HSE06's valence-band top lies 0.74 eV below r²SCAN's, and its conduction-band bottom 0.44 eV above r²SCAN's, whose gap is 3.80 eV with the supercell's settings. Unless it is said below, a deep level stays put while those edges move, so its depth changes by that edge's shift.", "The level (0/−2) takes more than one electron at once (negative U), and there the charge −1 lies 0.18 eV higher.", "At a charge of −2, it has 2 Nb at 2.15 Å, 7 O at 2.23 to 2.61 Å and 2 Lu at 2.28 to 2.44 Å. At a charge of 0, it has 1 O at 1.47 Å. At a charge of +1, with one unpaired electron and 77% of the atoms' spin on three O, it has 1 O at 1.42 Å. At a charge of +2, it has 2 O at 1.48 Å.", "From its element at 0 K, whatever else that would form, it costs 1.10 eV less.", "At a charge of −1 the defect can capture an electron from the conduction-band bottom, which frees 2.62 eV. The atoms then move, by 3.1 amu^½ Å in mass-weighted distance, and give 1.43 eV to phonons, so the emission peaks at 1.19 eV. Of that relaxation, 0.30 eV is the correction for the cell's size, mostly for the ions' polarisation beyond it. The motion and its forces are only those within the cell. By the forces that set off that motion, the phonons' mean energy is 71 meV, and so the Huang–Rhys factor is 20. That makes the band 0.75 eV wide at half its height in the cold, and 0.80 eV at 300 K. The two states' parabolas cross 0.25 eV up, which is the classical barrier to capture without light. Any error in HSE06's gap passes into these energies. This capture is at the level (−1/−2), 2.35 eV above the valence-band top and 2.62 eV below the conduction-band bottom. That isn't among the levels above, since the state at a charge of −1 misses being stable by 0.18 eV where it comes nearest. In that state, with one unpaired electron and 81% of the atoms' spin on two O, it has 3 O at 1.99 to 2.39 Å, 2 Nb at 2.17 to 2.26 Å and 1 Lu at 2.38 Å. Stiff modes rule the phonons' mean energy, so the Huang–Rhys factor is a lower bound. The electron is taken from its band's edge, though by this method it first traps itself in this crystal, by 0.54 eV, which would lower the zero-phonon line by as much. In our tests in GaN, this method's emission peaks were 0.15 to 0.9 eV too low.", "O₂ is taken as no richer than at 1000 K and 1 bar, and all else is at 0 K. With the Fermi level less than 1.12 eV below the conduction-band bottom its energy is below zero, so it would form until it had pushed the Fermi level back.", "The level (+2/+1) lies inside r²SCAN's own valence band, and would leave the gap if it moved with that edge to HSE06's. Each charge's spin was chosen at a k-point that splits degenerate levels, and in PBEsol unless another came close there, so a higher one may be the true one. Only its likeliest places were calculated, so a lower one may have been missed. Only the nearest neighbours are listed, so longer bonds may be left out. In such a compound of Nb, HSE06's gap may be too wide as well as too narrow, and the levels' depths err with it. The edges' error also passes into the formation energies of charged states, and of those with a shallow or localised carrier.", "Another form of this crystal is 5 meV per atom lower, so this one may be unstable to a distortion that this supercell can't hold."], "on_the_method": {"known_error": "This sort of defect wasn't checked systematically, but donors' levels deeper than 0.1 eV were 0.4 eV from measured ones on average, and anion vacancies' 0.6 eV; formation energies were 0.5 eV off for Schottky and Frenkel pairs, nearly all in halides, and a like calculation of neutral oxygen vacancies was 0.8 eV off."}}, "run_times": {"this_property": ["Our DFT code, r²SCAN single point (12 atoms, 72 k-points): 8 s on 4 vCPUs (Intel Xeon).", "Our DFT code, HSE06 single point with band energies (12 atoms, 40 k-points, bands at 3 k-points): 52 s on 16 vCPUs (AMD EPYC).", "Our DFT code, r²SCAN single point with band energies (12 atoms, 160 k-points, bands at 4 k-points): 13 s on 4 vCPUs (Intel Xeon).", "Our DFT code, r²SCAN DFPT Γ-point phonons, permittivity and Born charges with their ground state (12 atoms, 72 k-points, further k-points of its own for the field's response): 25 s on 16 vCPUs (AMD EPYC).", "pydefect, finite-size charge corrections, 18 runs: 2 to 3 s each on 4 vCPUs, summing to 38 s.", "Its runs, timed or not, include those on the perfect crystal, and any on an element, but not those behind its hull of competing phases."]}}